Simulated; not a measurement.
{"formula": "Pb2(AsF6)(HF2)F2", "space_group": "P-1", "property": "refractive index and optical absorption", "method": {"name": "r²SCAN+rVV10 by independent particles, moved to HSE06's gap, without excitons, local fields, phonons or spin–orbit coupling", "program": "dft", "known_error": "In our tests on 54 crystals with direct gaps over 1.2 eV, it missed the refractive index measured below the gap by 3% on average, while Abbe numbers were about a quarter too high, and absorption near the edge was often only half the measured."}, "notes": ["Local fields would lower the index and the absorption most for light polarised perpendicular to its layers. In our tests on four layered semiconductors, that index less the one within the layers was 0.2 to 0.6 too high, so a large birefringence may be half the real one, and a small one many times too small or of the wrong sign. If p, d or f levels of Pb form a band edge, spin–orbit coupling mixes them, which can brighten a weak or forbidden transition, though not one that parity forbids, and can shrink the spread between polarisations.", "The onsets rest on HSE06's gap, which is too narrow in such halides, and leave out excitons, which lower a real edge and so take back part of that error. In our tests on five, that gap lay from 1.5 eV under the measured edge of absorption to 0.3 above it.", "In our tests on five halides of Tl or Pb, HSE06's gap with the coupling was 0.4 to 1.0 eV narrower than the measured one.", "Coordinates of k are in the reciprocal axes of the conventional cell.", "The remaining notes are on the crystal's structure and ground state.", "Without spin–orbit coupling, the gap in r²SCAN+rVV10 of a halide of Tl or Pb is typically about 10% too narrow."], "caution": "Some of these results are doubtful; see the notes after them.", "values": {"refractive_index_at_long_wavelengths": 1.64, "electronic_permittivity": 2.68, "refractive_index_at_589_nm": 1.65, "refractive_index_at_589_nm_by_polarisation": {"at 28° from b": 1.64, "at 50° from a": 1.65, "at 34° from c": 1.67}, "birefringence_at_long_wavelengths": 0.036, "birefringence_at_589_nm": 0.037, "abbe_number": 51, "onset_of_direct_absorption_at_1_per_μm_eV": 6.32, "onset_above_band_gap_eV": 0.2, "onset_of_direct_absorption_at_10_per_μm_eV": 6.42, "direct_absorption_at_589_nm_per_μm": 0, "efficiency_of_an_ideal_solar_cell_0.5_μm_thick_by_direct_absorption_percent": 0.0}, "structure": {"cell": {"a": 4.566, "b": 4.736, "c": 8.879, "alpha": 86.21, "beta": 76.53, "gamma": 81.61}, "sites": [["Pb", "2i", 0.3288, 0.5296, 0.3137], ["As", "1a", 0, 0, 0], ["H", "1f", 0.5, 0, 0.5], ["F", "2i", 0.0743, 0.1092, 0.1692], ["F", "2i", 0.161, 0.2824, 0.8932], ["F", "2i", 0.2133, 0.52, 0.5823], ["F", "2i", 0.3487, 0.7849, 0.9617], ["F", "2i", 0.3969, 0.0264, 0.3942]], "relaxed_in": "r²SCAN+rVV10", "starting_structure": "a calculated one from the Open Quantum Materials Database"}, "ground_state": {"method": "r²SCAN+rVV10", "program": "dft", "energy_above_hull_meV_per_atom": 0, "magnetic_order": "none"}, "notes_on_the_results": {"notes": ["Every transition is moved up by 0.99 eV, which makes the least direct gap 6.23 eV, as in HSE06. The band gap in HSE06 is 6.12 eV, and without phonons nothing is absorbed between the two.", "The transition across r²SCAN+rVV10's least direct gap, at the zone-boundary point k = (0, 0.5, 0), is forbidden or nearly so: its Kane energy 2|p|²/m is under 0.01 eV. The first transition at that point whose mean Kane energy is 1 eV or more lies 1.09 eV higher.", "Some polarisation reaches 1 per μm at 6.29 eV, and at 6.49 eV all of them do, a spread of 0.21 eV. The first polarisation lies at 8° from b and the last at 21° from a, 84° apart.", "Up to 13 eV, the mean ε₂, smoothed by 0.1 eV, has peaks of 0.92 at 6.8 eV, 4.0 at 7.9 eV, 4.1 at 9.7 eV and 1.9 at 12.7 eV.", "Spin–orbit coupling, which is left out, narrows the least direct gap by 0.20 eV, and may move the onsets by as much."]}, "run_times": {"this_property": ["HSE06 single point with band energies (14 atoms, 32 k-points, bands at 6 k-points): 27 s on 16 vCPUs (Intel Xeon).", "r²SCAN+rVV10 single point with independent-particle optics (14 atoms, 96 k-points, 98 bands, k·p interpolation between the k-points): 23 s on 16 vCPUs (Intel Xeon).", "r²SCAN+rVV10 single point with independent-particle optics (14 atoms, 96 k-points, 1 k-point for the optics, 27 empty bands): 25 s on 16 vCPUs (Intel Xeon).", "Together these used 20 vCPU-minutes."]}}